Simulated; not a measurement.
{"formula": "NbB", "space_group": "Cmcm", "property": "sound speeds, the Debye temperature, and rough estimates of the thermal conductivity", "method": {"name": "Christoffel's equation for sound, starting from the crystal as relaxed in r²SCAN+D3", "program": "dft", "run_in": "r²SCAN+D3", "by_quantity": ["Debye temperature, longitudinal speed of sound, transverse speed of sound: r²SCAN+D3, from the elastic constants"], "in_general": "The elastic constants, from strained cells in the ground state's own method, give the speeds and the Debye temperature. Cahill's model gives the conductivity of a glass, and Slack's formula a rough one for the crystal, with no scattering calculated and the anharmonicity guessed from Poisson's ratio. In our test on 51 measured crystals, with r²SCAN's elastic constants, Slack's was typically off by a factor of 2.6, either way. The ground state's own program gives the stresses. Our own scripts fit the elastic constants to them, and apply the published formulas."}, "values": {"longitudinal_sound_speed_of_a_polycrystal_in_km/s": 8.64, "shear_sound_speed_of_a_polycrystal_in_km/s": 5.34, "Debye_mean_of_the_sound_speeds_in_km/s": 5.88, "highest_sound_speed_in_any_direction_in_km/s": 9.03, "lowest_sound_speed_in_any_direction_in_km/s": 4.9, "acoustic_impedance_of_a_polycrystal_in_MRayl": 66.0, "Debye_temperature_from_the_elastic_constants_in_K": 780, "least_lattice_thermal_conductivity_at_300_K_by_Cahill's_model_in_W/(m_K)": 1.52, "lattice_thermal_conductivity_at_300_K_by_Slack's_formula_in_W/(m_K)": null}, "structure": {"cell": {"a": 3.284, "b": 8.707, "c": 3.154}, "sites": [["Nb", "4c", 0, 0.1454, 0.25], ["B", "4c", 0, 0.4415, 0.25]], "relaxed_in": "r²SCAN+D3", "starting_structure": "a measured one from the Crystallography Open Database"}, "notes_on_the_results": {"notes": ["Sound, from the elastic constants by the DFT code's r²SCAN+D3: in a polycrystal 8.64 km/s lengthwise and 5.34 in shear, from a bulk modulus of 280 GPa, a shear modulus of 218 GPa and a density of 7.64 g/cm³. Its acoustic impedance is 66.0 MRayl.", "The three waves' speeds in km/s are 8.21, 5.87 and 5.44 along a; 8.58, 5.44 and 5.18 along b; 8.62, 5.87 and 5.18 along c. Over all directions they range from 4.90 to 9.03.", "Debye temperature: 780 K, from a mean speed of 5.88 km/s, which is over the single crystal's directions and weights the slowest waves most.", "Cahill's model gives 1.52 W/(m K) at 300 K for the conductivity that its lattice would have as a glass, which is roughly the least that it could have.", "In r²SCAN+D3 it is a metal, whose electrons carry and scatter heat, so Slack's estimate is left out."]}, "run_times": {"this_calculation": ["r²SCAN+D3 relaxation in a fixed cell for the elastic constants, 6 runs (4 atoms, 11,132 k-points): from 41 s (4 steps) to 95 s (5 steps) on 16 vCPUs, summing to 6.7 min."]}}